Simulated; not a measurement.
{"formula": "FeCo4Ir15", "space_group": "P4/mmm", "property": "Mössbauer parameters", "of": {"nucleus": "193Ir"}, "method": {"name": "r²SCAN", "program": "dft", "known_error": "These runs use the DFT code's usual PAW data, as the ground state did."}, "notes": ["The hyperfine field rests on the calculated magnetic order, leaves out its orbital and dipolar parts, which can be as large, and isn't given as a value. It has hardly been tested at this nucleus, and may be several times off.", "Spin–orbit coupling is left out, which can move the gradients at and beside Ir. In our tests it moved some heavy elements' by next to nothing, and Bi's in Bi₂Se₃ by over half.", "The gradients are those of the magnetic state, whose order, uneven filling of the orbitals or slight distortion can give a site a gradient or an asymmetry that the structure's symmetry forbids.", "The remaining notes are on the crystal's structure and ground state.", "r²SCAN puts the magnetic metals Cr, Fe and Co too low in energy beside many of their compounds, so one that has been made can seem unstable, most of all where that element is among its competing phases.", "r²SCAN can give a metal moments that are too large, or that the real one lacks, and can choose the wrong order."], "structure": {"cell": {"a": 3.795, "c": 18.873}, "sites": [["Fe", "1a", 0, 0, 0], ["Co", "2g", 0, 0, 0.2002], ["Co", "2g", 0, 0, 0.4003], ["Ir", "1c", 0.5, 0.5, 0], ["Ir", "2e", 0, 0.5, 0.5], ["Ir", "2h", 0.5, 0.5, 0.2006], ["Ir", "2h", 0.5, 0.5, 0.4002], ["Ir", "4i", 0, 0.5, 0.1008], ["Ir", "4i", 0, 0.5, 0.3004]], "relaxed_in": "r²SCAN", "starting_structure": "a calculated one from the Alexandria database"}, "values": {"sites": {"Ir1": {"isomer_shift_mm_per_s": 0.36, "quadrupole_splitting_mm_per_s": -0.66, "Vzz_1e21_V_per_m2": -4.27, "asymmetry": 0, "Vzz_axis": "along c", "contact_hyperfine_field_T": null}, "Ir2": {"isomer_shift_mm_per_s": 0.43, "quadrupole_splitting_mm_per_s": -1.43, "Vzz_1e21_V_per_m2": -9.29, "asymmetry": 0.01, "Vzz_axis": "at right angles to c", "contact_hyperfine_field_T": null}, "Ir3": {"isomer_shift_mm_per_s": 0.4, "quadrupole_splitting_mm_per_s": -0.97, "Vzz_1e21_V_per_m2": -6.29, "asymmetry": 0, "Vzz_axis": "along c", "contact_hyperfine_field_T": null}, "Ir4": {"isomer_shift_mm_per_s": 0.4, "quadrupole_splitting_mm_per_s": -1.04, "Vzz_1e21_V_per_m2": -6.71, "asymmetry": 0, "Vzz_axis": "along c", "contact_hyperfine_field_T": null}, "Ir5": {"isomer_shift_mm_per_s": 0.44, "quadrupole_splitting_mm_per_s": -1.21, "Vzz_1e21_V_per_m2": -7.85, "asymmetry": 0.07, "Vzz_axis": "at right angles to c", "contact_hyperfine_field_T": null}, "Ir6": {"isomer_shift_mm_per_s": 0.43, "quadrupole_splitting_mm_per_s": -1.37, "Vzz_1e21_V_per_m2": -8.87, "asymmetry": 0.01, "Vzz_axis": "at right angles to c", "contact_hyperfine_field_T": null}}, "mean_isomer_shift_mm_per_s": 0.42}, "ground_state": {"method": "r²SCAN", "program": "dft", "energy_above_hull_meV_per_atom": 44, "magnetic_order": "antiferromagnetic"}, "notes_on_the_results": {"notes": ["The parameters are for atoms at rest. Velocities are for the γ ray of 73 keV. The splitting has the sign of eQVzz, for the ground level's tabulated quadrupole moment Q of +751 mb (Stone, IAEA, INDC(NDS)-0833, 2021). A site's number counts its element's sites in the structure's order.", "At Ir1 the calculation gives a contact hyperfine field of zero.", "At Ir2 the calculation gives a contact hyperfine field of zero.", "At Ir3 the calculation gives a contact hyperfine field of zero.", "At Ir4 the calculation gives a contact hyperfine field of zero.", "At Ir5 the calculation gives a contact hyperfine field of zero.", "At Ir6 the calculation gives a contact hyperfine field of zero.", "By Löwdin's projections in the DFT code, Ir2's d orbitals hold 7.93 electrons, and dxy + dx²−y² − (dxz + dyz)/2 − dz² is +0.07, with z along the axis of Vzz; Ir5's d orbitals hold 7.94 electrons, and dxy + dx²−y² − (dxz + dyz)/2 − dz² is +0.08, with z along the axis of Vzz; Ir6's d orbitals hold 7.93 electrons, and dxy + dx²−y² − (dxz + dyz)/2 − dz² is +0.08, with z along the axis of Vzz. These counts move charge from anions to cations, so they compare only between sites with like neighbours, and to about 0.03 electron. A positive imbalance makes Vzz more positive, but uneven p orbitals, which aren't counted, often outweigh it.", "The isomer shift is against Ir metal, from the density at the nucleus by a straight line that is fitted to the measured shifts of 7 sites. So few sites make the known error itself unsure, and five of them are complex ions, which we calculated in salts of our own choice."]}, "run_times": {"this_property": ["r²SCAN single point with electric field gradients (40 atoms, 196 k-points, spin-polarised): 2.1 min on 16 vCPUs (Intel Xeon).", "r²SCAN single point with electric field gradients on a coarser k-mesh as a check, 3 runs (40 atoms, 128 k-points, spin-polarised): 1.9 to 6.0 min each on 16 vCPUs (Intel Xeon), summing to 12 min.", "r²SCAN search for the lowest filling of the orbitals with electric field gradients on a coarser k-mesh as a check (40 atoms, 128 k-points, spin-polarised): 16 min on 16 vCPUs (Intel Xeon).", "r²SCAN single point (40 atoms, 392 k-points, spin-polarised): 4.2 min on 16 vCPUs (AMD EPYC).", "Together these used 9.3 vCPU-hours."]}}